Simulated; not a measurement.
{"formula": "NaNbO2F2", "space_group": "P2_1/c", "property": "band gap under pressure", "method": {"name": "r²SCAN, from cells of slightly less and more volume with the shape and atoms relaxed, at 0 K", "program": "dft", "known_error": "In our tests of r²SCAN on nine mostly stiff crystals without moments, the gap's dE/d ln V was on average 1.0 eV from the measured one and its dE/dP 7 meV per GPa, though a soft crystal's error per GPa can be many times that."}, "notes": ["The remaining notes are on the crystal's structure and ground state.", "In a wide-gap oxide of Ti, V, Nb, Ta, Mo or W, the gap in r²SCAN is typically 0 to 15% below the measured edge of absorption, by our tests."], "structure": {"cell": {"a": 7.939, "b": 5.383, "c": 7.599, "beta": 101.64}, "sites": [["Na", "4e", 0.1444, 0.2239, 0.3748], ["Nb", "4e", 0.3447, 0.7309, 0.1789], ["O", "4e", 0.3224, 0.648, 0.9435], ["O", "4e", 0.4549, 0.0671, 0.7906], ["F", "4e", 0.1198, 0.5576, 0.1886], ["F", "4e", 0.1903, 0.0267, 0.1176]], "relaxed_in": "r²SCAN", "starting_structure": "a calculated one from the Materials Project"}, "values": {"gap_slope_with_pressure_meV_per_GPa": 62.4, "gap_slope_with_log_volume_eV": -2.83, "least_direct_gap_slope_with_log_volume_eV": -3.44, "hydrostatic_bulk_modulus_GPa": 45.4}, "ground_state": {"method": "r²SCAN", "program": "dft", "energy_above_hull_meV_per_atom": 0, "band_gap_eV": 3.9, "magnetic_order": "none"}, "notes_on_the_results": {"notes": ["With 2% less and more volume (steps of 0.02 in ln V), and the shape and atoms relaxed, the pressure changes by +0.97 and −0.85 GPa, which is a bulk modulus of 45.4 GPa. Each 1% of volume changes a by 0.65%, b by 0.24% and c by 0.15%, and the angles too.", "The r²SCAN gap changes by +54 meV when squeezed and by −59 meV when stretched, so dE/d ln V is −2.83 eV and dE/dP is 62.4 meV per GPa.", "The least direct gap changes by +65 meV when squeezed and by −72 meV when stretched, so its dE/d ln V is −3.44 eV and its dE/dP is 75.8 meV per GPa."]}, "run_times": {"this_property": ["r²SCAN relaxation in a fixed cell, 9 runs (24 atoms, 120 k-points): from 17 s (4 steps) to 35 s (8 steps) on 16 vCPUs (AMD EPYC), summing to 3.7 min.", "r²SCAN single point with band energies, 3 runs (24 atoms, 32 k-points): from 8 s (bands at 51 k-points) to 11 s (bands at 58 k-points) on 16 vCPUs (AMD EPYC), summing to 28 s.", "Together these used 66 vCPU-minutes."]}}